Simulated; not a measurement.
{"formula": "AcCuAsH", "space_group": "P3m1", "property": "Bader charges", "method": {"name": "r²SCAN, with Bader's analysis of the density", "program": "our DFT code", "known_error": "In our tests on over 100 crystals, our DFT code's and VASP's mean charges of an element differed by 0.01 e in the median, and by about 0.3 e at most, in perchlorates, where our DFT code's match a calculation with all the electrons."}, "notes": ["A Bader charge is not an oxidation state: in a salt it's usually smaller, and in an alloy it also counts how the atoms share the space.", "Our own script averages the atoms' charges, and gives any maximum of the density on a bond between two like atoms of a non-metal or metalloid to those atoms.", "The values leave out spin–orbit coupling."], "caution": "The crystal's structure or ground state is in some doubt; see the notes after the results.", "structure": {"cell": {"a": 4.286, "c": 4.54}, "sites": [["Ac", "1a", 0, 0, 0], ["Cu", "1b", "1/3", "2/3", 0.4551], ["As", "1c", "2/3", "1/3", 0.5281], ["H", "1b", "1/3", "2/3", 0.0774]], "relaxed_in": "r²SCAN", "starting_structure": "a calculated one from the Alexandria database"}, "values": {"mean_charges_e": {"Ac": 1.85, "Cu": 0.02, "As": -1.28, "H": -0.59}, "mean_basin_volumes_Å3": {"Ac": 23.8, "Cu": 14.4, "As": 27.0, "H": 6.9}}, "ground_state": {"method": "r²SCAN", "program": "our DFT code", "energy_above_hull_meV_per_atom": 0, "magnetic_order": "none"}, "notes_on_the_results": {"notes": ["The remaining notes are on the crystal's structure and ground state.", "In r²SCAN, a gap as narrow as this crystal's is often half the real one, or less."]}, "run_times": {"this_property": ["Our DFT code, r²SCAN single point with Bader charges (4 atoms, 600 k-points): 20 s on 4 vCPUs (Intel Xeon)."]}}